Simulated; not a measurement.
{"formula": "Mo2CrSi", "space_group": "P4_2/mmc", "property": "magnetocrystalline anisotropy and orbital moments", "method": {"name": "r²SCAN with spin–orbit coupling, in the projected form, by second variation, summed by tetrahedra", "program": "dft", "known_error": "On 20 ferromagnetic metals in our tests, given their measured structures and orders, it had the measured easy direction for 16 and the anisotropy constant within a factor of two for 10, but another order can reverse its sign. r²SCAN has no unique form for spins that can tilt. On 60 random magnets with small cells, in the DFT code but with smearing, older PAW data and coarser k-meshes, the spin–orbit part in its multicollinear form, which we trust less, differed from the projected form's by a median of 21%, and had the other sign for 6. In the projected form, second variation came within 10% of self-consistent runs for 56 of the 58 of those that had both."}, "notes": ["The anisotropy is for 0 K, and includes the dipolar energy. We haven't tested the orbital moments against measurements.", "The remaining notes are on the crystal's structure and ground state.", "r²SCAN puts the magnetic metals Cr, Fe and Co too low in energy beside many of their compounds, so one that has been made can seem unstable, most of all where that element is among its competing phases.", "r²SCAN can give a metal moments that are too large, or that the real one lacks, and can choose the wrong order."], "structure": {"cell": {"a": 4.858, "c": 4.728}, "sites": [["Mo", "4j", 0.253, 0, 0], ["Cr", "2f", 0.5, 0.5, 0.25], ["Si", "2c", 0, 0.5, 0]], "relaxed_in": "r²SCAN", "starting_structure": "a calculated one from the Open Quantum Materials Database"}, "values": {"anisotropy_constant_MJ_per_m3": -0.13, "anisotropy_energy_meV_per_magnetic_atom": -0.044, "easy_plane_at_right_angles_to": "c", "direction_is_clear_of_the_k_point_error": true, "orbital_moments_μB": {"spins along c": {"Cr": 0.002}, "spins along a": {"Cr": -0.001}}}, "ground_state": {"method": "r²SCAN", "program": "dft", "energy_above_hull_meV_per_atom": 63, "magnetic_order": "antiferromagnetic"}, "notes_on_the_results": {"notes": ["In the calculated order, spins are opposed in all of the Cr–Cr pairs at 2.36 Å. The real crystal's pattern can be another.", "Spin–orbit coupling is added to the collinear state by second variation. In r²SCAN the spin moments within atomic spheres are Cr ±2.16 μB.", "The spins lie in the plane at right angles to c. Along c they cost 0.044 meV per magnetic atom more, so K = −0.128 MJ/m³, to within about 0.028 from the k-points and how they are summed.", "In meV per magnetic atom, the energy along a less that along c is made of +0.016 from spin–orbit coupling in second variation with smearing, −0.001 from removing the smearing and −0.059 from the dipolar fields between the atoms (without a sample's shape). Half the change in each element's spin–orbit energy is Mo −0.006, Cr +0.028, Si −0.003. That splits what two elements cause together equally between them, and would add up to the first part if second order were exact.", "Orbital moments are means over a site's atoms, projected on orthogonalised (Löwdin) atomic orbitals, in second variation, and positive where parallel to the atom's spin.", "The dipolar part is summed over the spin density of the run without spin–orbit coupling. It leaves out each atom's field on itself, taking an atom to be all the points that lie nearest to it. With touching spheres as the atoms, it would be −0.063 meV per magnetic atom, in place of −0.059.", "In its projected form, r²SCAN sees the spin density only along the direction that is being tested, so a tilt of the spins away from that direction has no exchange field.", "The finest k-mesh has 11,664 points. The directions' energies are summed on it by tetrahedra, which have no smearing but converge more slowly with the k-mesh. The density, the spin and orbital moments and the elements' shares have a Gaussian smearing of 0.1 eV. The PAW data and the cutoff, of 528 eV, are the defaults of the DFT code."]}, "run_times": {"this_property": ["r²SCAN single point (8 atoms, 432 k-points, spin-polarised): 25 s on 4 vCPUs (Intel Xeon).", "NumPy and SciPy, dipolar sum over the spin density: 3 s on 4 vCPUs (Intel Xeon).", "r²SCAN single point with force-theorem magnetic anisotropy, continued from the converged state, 2 runs (8 atoms, 432 k-points, spin-polarised): 4.7 min (3,456-point k-mesh for the non-self-consistent bands) and 9.7 min (11,664-point k-mesh for the non-self-consistent bands) on 4 vCPUs (Intel Xeon).", "Together these used 59 vCPU-minutes."]}}